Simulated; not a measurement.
{"formula": "EuHg3", "space_group": "P6_3/mmc", "property": "electric field gradients and quadrupole couplings", "method": {"name": "r²SCAN", "program": "dft", "known_error": "These runs use the DFT code's usual PAW data, as the ground state did."}, "notes": ["The gradients are for atoms at rest. Vzz is the tensor's principal value of largest size. A coupling is the size of eQVzz/h, for the isotope's tabulated quadrupole moment Q (Stone, IAEA, INDC(NDS)-0833, 2021).", "Spin–orbit coupling is left out, which can move the gradients at and beside Eu and Hg. In our tests it moved some heavy elements' by next to nothing, and Bi's in Bi₂Se₃ by over half.", "We haven't compared a gradient at Eu with measurement, so the known error doesn't cover it.", "We haven't compared a gradient at Hg with measurement, so the known error doesn't cover it.", "The gradients are those of the magnetic state, whose order, uneven filling of the orbitals or slight distortion can give a site a gradient or an asymmetry that the structure's symmetry forbids. Where it makes a site's atoms differ, the largest is given. An NQR line leaves out the hyperfine field of that order, which would split it.", "The remaining notes are on the crystal's structure and ground state.", "r²SCAN puts Eu's filled 4f levels too high, which narrows the gap of a compound of divalent Eu or closes it, and its volume can be 5% too small.", "r²SCAN can choose the wrong magnetic order in a metal."], "caution": "Some of these results are doubtful; see the notes after them.", "values": {"sites": {"Eu": {"Vzz_1e21_V_per_m2": 1.4, "asymmetry": 0.0, "isotope": "151Eu", "quadrupole_coupling_size_MHz": 30.6, "highest_NQR_line_MHz": 9.19}, "Hg": {"Vzz_1e21_V_per_m2": 9.26, "asymmetry": 0.12, "Vzz_axis": "at right angles to c", "isotope": "201Hg", "quadrupole_coupling_size_MHz": 86.7, "highest_NQR_line_MHz": 43.4}}}, "structure": {"cell": {"a": 6.841, "c": 5.122}, "sites": [["Eu", "2c", "1/3", "2/3", 0.25], ["Hg", "6h", 0.8407, 0.6814, 0.25]], "relaxed_in": "r²SCAN", "starting_structure": "a calculated one from the Materials Project"}, "ground_state": {"method": "r²SCAN", "program": "dft", "energy_above_hull_meV_per_atom": 0, "magnetic_order": "antiferromagnetic"}, "notes_on_the_results": {"notes": ["Among the atoms of Hg, Vzz lies along 3 different directions.", "At Eu, a coarser mesh of k-points may change the gradient by up to a quarter, or by 0.04 × 10²¹ V/m² where it is small."]}, "run_times": {"this_property": ["r²SCAN single point with electric field gradients (8 atoms, 2,304 k-points, spin-polarised): 2.4 min on 16 vCPUs (Intel Xeon).", "r²SCAN single point with electric field gradients on a coarser k-mesh as a check (8 atoms, 1,300 k-points, spin-polarised): 2.9 min on 4 vCPUs (Intel Xeon).", "Together these used 50 vCPU-minutes."]}}